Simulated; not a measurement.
{"formula": "Ti2FeAl2", "space_group": "I4_1/amd", "property": "Bader charges", "method": {"name": "r²SCAN, with Bader's analysis of the density", "program": "our DFT code", "known_error": "In our tests on over 100 crystals, our DFT code's and VASP's mean charges of an element differed by 0.01 e in the median, and by about 0.3 e at most, in perchlorates, where our DFT code's match a calculation with all the electrons."}, "notes": ["A Bader charge is not an oxidation state: in a salt it's usually smaller, and in an alloy it also counts how the atoms share the space.", "Our own script averages the atoms' charges, and gives any maximum of the density on a bond between two like atoms of a non-metal or metalloid to those atoms.", "Electrons between the atoms, as in an electride, count as an atom's unless the density has a maximum there.", "The remaining notes are on the crystal's structure and ground state.", "r²SCAN puts the magnetic metals Cr, Fe and Co too low in energy beside many of their compounds, so one that has been made can seem unstable, most of all where that element is among its competing phases."], "caution": "The crystal's structure or ground state is in some doubt; see the notes after the results.", "values": {"mean_charges_e": {"Ti": 1.14, "Fe": -2.78, "Al": 0.25}, "mean_basin_volumes_Å3": {"Ti": 11.7, "Fe": 24.5, "Al": 15.2}}, "structure": {"origin_choice": 2, "cell": {"a": 4.108, "c": 18.556}, "sites": [["Ti", "8e", 0, 0.25, 0.0543], ["Fe", "4a", 0, 0.75, 0.125], ["Al", "8e", 0, 0.25, 0.1992]], "relaxed_in": "r²SCAN", "starting_structure": "a calculated one from the Alexandria database"}, "ground_state": {"method": "r²SCAN", "program": "our DFT code", "energy_above_hull_meV_per_atom": 121, "magnetic_order": "ferrimagnetic", "kind_of_order_is_decided_in_this_method": false}, "notes_on_the_results": {"notes": ["The remaining notes are on the crystal's structure and ground state.", "The magnetic order is undecided, since the lowest states are too close to rank with confidence. DFT often gives a metal weak moments that the real one lacks, so this one's may not be real."]}, "run_times": {"this_property": ["Our DFT code, r²SCAN single point with Bader charges (10 atoms, 576 k-points, spin-polarised): 54 s on 16 vCPUs (Intel Xeon)."]}}